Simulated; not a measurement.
{"formula": "YbSiO3", "space_group": "Pm-3m", "property": "orbital make-up of the electronic states", "method": {"name": "r²SCAN, with Löwdin's projections of the states", "program": "our DFT code", "known_error": "In our tests on 61 crystals, our DFT code and VASP agreed within 0.05 eV on a centre and 1 point on a share nine times in ten, but another choice of orbitals often changes a share by 10 to 60% of itself, and typically moves a centre by 0.1 eV, or by 0.3 for an early metal's d and 0.7 for a metal's p."}, "notes": ["Our DFT code projects the states on free atoms' orbitals, made orthogonal by Löwdin's method, and our own script averages over energy, so counts and shares are approximate.", "A shell's centre is the mean energy of the middle 80% of its filled states, over all its element's atoms, and its marks are the means around their 10% and 90% points. Its count includes its share of the bonds, so a formally empty shell has one too.", "Energies are from the Fermi level, and states are counted down to −12 eV. A shell may have gaps between its marks, so its centre is a mean and needn't be a level. Weight in a distant band can pull a mark far out, and the centre too.", "Densities of states are of both spins, and are converged to about 5%, except beside narrow peaks and in dips. Those at the Fermi level are averaged over about 0.1 eV, so beside a steep edge they take in its tail.", "Most metals' empty p shells aren't projected on, so their neighbours' counts and shares take in part of that weight.", "The d shell of Yb is wide enough to take in part of the neighbours' states, so its weight in the filled states and at the Fermi level can be too high.", "These states are calculated without spin–orbit coupling, which would split Yb 4f.", "The remaining notes are on the crystal's structure and ground state.", "r²SCAN binds trivalent Yb too weakly, by about 0.6 eV for each Yb atom beyond its usual error, and divalent YbCl₂ by 0.4, in our tests against measurement."], "caution": "Some of these results are doubtful; see the notes after them.", "structure": {"cell": {"a": 3.605}, "sites": [["Yb", "1a", 0, 0, 0], ["Si", "1b", 0.5, 0.5, 0.5], ["O", "3c", 0, 0.5, 0.5]], "relaxed_in": "r²SCAN", "starting_structure": "a calculated one from the Open Quantum Materials Database"}, "values": {"filled_shells": {"Yb 5d": {"electrons_per_atom": 0.8, "centre_eV": -8.01, "lower_mark_eV": -10.3, "upper_mark_eV": -5.4}, "Yb 4f": {"electrons_per_atom": 13.9, "centre_eV": -0.14, "lower_mark_eV": -0.2, "upper_mark_eV": -0.1}, "Si 3p": {"electrons_per_atom": 0.6, "centre_eV": -10.71, "lower_mark_eV": -11.8, "upper_mark_eV": -8.2}, "O 2p": {"electrons_per_atom": 4.6, "centre_eV": -7.87, "lower_mark_eV": -10.6, "upper_mark_eV": -5.9}}, "states_at_the_fermi_level_per_eV_per_atom": null, "mean_states_per_eV_per_atom_in_ranges_from_the_fermi_level": {"−1.5 to 0 eV": 1.87, "−0.3 to 0 eV": 9.33, "0 to 0.3 eV": 0.026, "0 to 1.5 eV": 0.03}, "shares_at_the_fermi_level_percent": {"Yb 4f": 98, "O 2p": 1}, "states_at_the_fermi_level_per_eV_per_atom_of_its_element": null}, "ground_state": {"method": "r²SCAN", "program": "our DFT code", "energy_above_hull_meV_per_atom": 254, "magnetic_order": "none"}, "notes_on_the_results": {"notes": ["What a shell has below the lowest energy that is counted, as in the 2s bands of N, O and F, is left out, so its count can be short. That limit may run through a band here, so the marks and centres of Si 3p and O 2p may depend on it.", "No value is given for the states at the Fermi level, since the states vary too steeply with energy there for an average to describe them.", "Within 1.5 eV of the Fermi level the density of states, per eV and atom and averaged over about 0.1 eV, is highest (11.78) at −0.15 eV. It stays above half of that from −0.28 to −0.03 eV. Unaveraged, it is under 0.002, as in a gap or a very light band, from about −5.08 to −0.43 eV.", "The remaining notes are on the crystal's structure and ground state.", "Another structure of this formula, one built by analogy with a form of CaSiO₃, in space group P-1, lies 227 meV per atom below the crystal.", "r²SCAN puts ytterbium's filled 4f states too high, which often closes a gap. In that functional the crystal's electrons nearly fill whole bands, so the real one may well be a semiconductor."]}, "run_times": {"this_property": ["Our DFT code, r²SCAN single point with density of states (5 atoms, 10×10×10 k-mesh, 18×18×18 k-mesh for the density of states): 15 s on 4 vCPUs (Intel Xeon)."]}}